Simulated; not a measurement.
{"formula": "Sr3Ta6Si4O26", "space_group": "P-62m", "property": "point defect", "of": {"defect": "O vacancy", "site": ["O", "3f", 0.7848, 0, 0]}, "method": {"name": "r²SCAN supercell at one k-point, searched from several starting structures in PBEsol, corrected for its size, and set against HSE06's band edges", "program": "VASP 6.6.1, with our DFT code for the band edges and the permittivity, and pydefect 0.10.1 for the correction", "known_error": "Seven anion vacancies' levels were 0.6 eV from measured ones on average; formation energies were 0.5 eV off for Schottky and Frenkel pairs, nearly all in halides, and a like calculation of neutral oxygen vacancies was 0.8 eV off."}, "notes": ["In such a compound of Ta, HSE06's gap may be too wide as well as too narrow, and the levels' depths err with it. The edges' error also passes into the formation energies of charged states, and of those with a shallow or localised carrier.", "The remaining notes are on the crystal's structure and ground state.", "In a wide-gap oxide of Ti, V, Nb, Ta, Mo or W, the gap in r²SCAN is typically 0 to 15% below the measured edge of absorption, by our tests."], "caution": "Some of these results are doubtful; see the notes after them.", "structure": {"cell": {"a": 8.932, "c": 7.633}, "sites": [["Sr", "3f", 0.3993, 0, 0], ["Ta", "6i", 0.7616, 0, 0.255], ["Si", "4h", "1/3", "2/3", 0.2891], ["O", "2d", "1/3", "2/3", 0.5], ["O", "3f", 0.7848, 0, 0], ["O", "3g", 0.713, 0, 0.5], ["O", "6i", 0.187, 0, 0.2713], ["O", "12l", 0.1774, 0.6868, 0.2061]], "relaxed_in": "r²SCAN", "starting_structure": "a measured one from the Crystallography Open Database"}, "values": {"host_band_gap_eV": 4.71, "stable_charges": [2, 1], "further_charges_may_be_stable": true, "transition_levels": [{"charges": "+2/+1", "above_valence_band_eV": null, "below_conduction_band_eV": null}], "formation_energy_with_fermi_level_at_valence_band_top_eV": {"+2": -6.73, "+1": null}, "formation_energy_with_fermi_level_in_mid_gap_eV": -2.02, "growth_for_these_energies": {"favours_the_defect": "most", "chemical_potentials_from_elements_at_0_K_eV": {"O": -4.2}, "in_equilibrium_with": ["solid SiO₂ from the Materials Project", "solid SrTa₂O₆ from the Materials Project", "solid Ta₅Si₃ from the Materials Project", "solid SrSiO₃ from the Materials Project"]}, "opposite_growth": {"chemical_potentials_from_elements_at_0_K_eV": {"O": -1.1}, "in_equilibrium_with": ["O₂ gas at 1000 K and 1 bar"], "adds_to_formation_energy_eV": 3.1}, "unpaired_electrons": {"+2": 0, "+1": 1}}, "ground_state": {"method": "r²SCAN", "program": "our DFT code", "energy_above_hull_meV_per_atom": 5, "magnetic_order": "none"}, "notes_on_the_results": {"notes": ["Charges from +2 to 0 were calculated, in a supercell of 117 atoms whose images lie 11.7 Å apart. There, at one mean-value k-point, away from Γ, VASP relaxed nine defect structures with PBEsol, and then, with r²SCAN, the best at each charge that the defect held. A relaxation stops, often at its first step in the second functional, once it is predicted to gain under 4 meV more in the first or 8 meV in the second, and that gain is counted. One that runs out of steps may have up to 50 meV left. The size correction (after Kumagai and Oba) uses a static permittivity of 30 to 71 by axis. Of three sites it is on the one that is lowest at a charge of +2, by 0.56 and 4.21 eV in PBEsol. Its other charges were started only there, and on another site its levels may differ. Of the five sites that O has, only three were calculated.", "Aligned by the mean electrostatic potential, HSE06's valence-band top lies 0.74 eV below r²SCAN's, and its conduction-band bottom 0.26 eV above r²SCAN's, whose gap is 3.70 eV with the supercell's settings. These values leave out spin–orbit coupling, which narrows the ground state's gap by 0.04 eV. Unless it is said below, a deep level stays put while those edges move, so its depth changes by that edge's shift.", "It isn't known whether the defect can turn negative.", "At a charge of +2, its 2 nearest Ta (at first 1.96 Å away) move about 0.2 Å outwards. At a charge of +1 the defect has the localised electron. It is shared by two Ta, which close from 4.27 to 3.99 Å and hold 37% and 18% of its orbital.", "These energies put the crystal 5 meV per atom above its competing phases of other formulas, which is within the functional's error, so it is taken as level with them, which narrows the chemical potentials' range or fixes them.", "The following capture's numbers are only for information, and aren't settled, since the energy of one of its two charges isn't. At a charge of +1 the defect can capture a hole from the valence-band top, which frees 4.11 eV. The atoms then move, by 4.8 amu^½ Å in mass-weighted distance, and give 1.24 eV to phonons, so the emission peaks at 2.87 eV. Of that relaxation, 0.40 eV is the correction for the cell's size, mostly for the ions' polarisation beyond it. The motion and its forces are only those within the cell. By the forces that set off that motion, the phonons' mean energy is 70 meV, and so the Huang–Rhys factor is 18. That makes the band 0.69 eV wide at half its height in the cold, and 0.74 eV at 300 K. The two states' parabolas cross 1.7 eV up, which is the classical barrier to capture without light. Any error in HSE06's gap passes into these energies.", "These further numbers aren't settled. By r²SCAN's own states, at +2 and 0, without the trapped one, (+2/0) lies 0.22 eV below the conduction-band bottom.", "At a charge of +1 the electron is loosely trapped. In our tests such ones came out up to 1.1 eV deeper than in HSE06, so that charge's energy and levels aren't settled. Whether a charge more negative than +1 is stable isn't known, since that turns on an energy that this method can't give.", "These numbers aren't settled, and are only for information. With the Fermi level at the valence-band top, the formation energy came out at −2.62 eV at a charge of +1 and 2.08 eV or less at 0. A bound isn't a run's energy, but that of the next charge with a weakly bound carrier added. A localised carrier's energy is from an orbital of the distorted cell without it, and moves with its band edge from r²SCAN to HSE06. Counted from the valence-band top, the runs put the level (+2/+1) at 4.11 eV.", "O₂ is taken as no richer than at 1000 K and 1 bar, and all else is at 0 K. With the Fermi level less than 3.36 eV above the valence-band top its energy is below zero, so it would form until it had pushed the Fermi level back."]}, "run_times": {"this_property": ["Our DFT code, HSE06 single point (39 atoms, 3×3×3 k-mesh): 2.5 min on 16 vCPUs (AMD EPYC).", "Our DFT code, r²SCAN single point with band energies (39 atoms, 4×4×4 k-mesh, bands at 4 k-points): 16 s on 16 vCPUs (AMD EPYC).", "Our DFT code, r²SCAN DFPT Γ-point phonons, permittivity and Born charges with their ground state (39 atoms, 3×3×3 k-mesh, further k-points of its own for the field's response): 2.7 min on 16 vCPUs (AMD EPYC).", "pydefect, finite-size charge corrections, 10 runs: 2 to 7 s each on 4 vCPUs (Intel Xeon), summing to 41 s.", "Its runs, timed or not, include those on the perfect crystal, and any on an element, but not those behind its hull of competing phases."]}}